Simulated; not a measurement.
{"formula": "Fe2CoGe", "space_group": "P4/mmm", "property": "plasma frequency and Fermi velocity", "method": {"name": "r²SCAN", "program": "The DFT code and BoltzTraP2 26.3.1", "known_error": "In our tests on 28 metals, its plasma frequencies missed the measured ones by 13% in the median and were mostly too high, most of all in the magnets Fe and FeSn, at 1.7 and 2.6 times the measured."}, "notes": ["BoltzTraP2 interpolated the bands from 360 irreducible k-points. The sums over the Fermi surface are at 300 K, without spin–orbit coupling. The plasma frequency is Drude's, unscreened. All electrons are taken to have one mean free path λ, which isn't calculated. Correlations that make electrons heavier are left out.", "These are the figures of the magnetic order that is given, and can change much with that order.", "The remaining notes are on the crystal's structure and ground state.", "r²SCAN puts the magnetic metals Cr, Fe and Co too low in energy beside many of their compounds, so one that has been made can seem unstable, most of all where that element is among its competing phases.", "r²SCAN can give a metal moments that are too large, or that the real one lacks, and can choose the wrong order."], "values": {"plasma_frequency_eV": 6.28, "rms_fermi_velocity_1e5_m_per_s": 5.5, "resistivity_times_mean_free_path_1e-16_ohm_m2": 8.23, "lowest_plasma_frequency_eV": 6.22, "highest_plasma_frequency_eV": 6.32, "resistivity_times_mean_free_path_along_best_axis_1e-16_ohm_m2": 8.11, "resistivity_times_mean_free_path_along_worst_axis_1e-16_ohm_m2": 8.49, "spin_polarisation_of_current_percent": 59}, "structure": {"cell": {"a": 3.607, "c": 3.755}, "sites": [["Fe", "2e", 0, 0.5, 0.5], ["Co", "1a", 0, 0, 0], ["Ge", "1c", 0.5, 0.5, 0]], "relaxed_in": "r²SCAN", "starting_structure": "a calculated one from the Alexandria database"}, "ground_state": {"method": "r²SCAN", "program": "dft", "energy_above_hull_meV_per_atom": 91, "magnetic_order": "ferromagnetic"}, "notes_on_the_results": {"notes": ["The plasma frequency is 6.32 eV in the ab plane and 6.22 along c, with a root mean square of 6.28.", "The resistivity times λ is 8.11 × 10⁻¹⁶ Ω m² in the ab plane and 8.49 along c, with a harmonic mean of 8.23.", "The mean plasma frequency is 5.61 eV for the majority spin and 2.84 eV for the minority spin, which add in squares. In these sums the two spins have 0.17 and 0.44 states per eV and atom, with root-mean-square velocities of 9.25 and 2.93 × 10⁵ m/s. With one relaxation time, the current's spin polarisation is 59%, in favour of the majority spin.", "The remaining notes are on the crystal's structure and ground state.", "Another structure of this formula, one built by analogy with a form of Fe₂CoSi, in space group F-43m, lies 43 meV per atom below the crystal."]}, "run_times": {"this_property": ["r²SCAN single point with band energies (4 atoms, 4,056 k-points, bands at 147 k-points, spin-polarised): 40 s on 4 vCPUs (AMD EPYC).", "r²SCAN single point with band energies, 2 runs (4 atoms, 4,056 k-points, spin-polarised): 13 s (bands at 360 k-points) and 17 s (bands at 320 k-points) on 16 vCPUs (AMD EPYC).", "BoltzTraP2, band interpolation and Boltzmann transport, 2 runs (4 atoms, 8 bands): 17 s (360 irreducible k-points) and 19 s (147 irreducible k-points) on 4 vCPUs (Intel Xeon).", "Together these used 13 vCPU-minutes."]}}